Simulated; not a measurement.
{"formula": "BaCaZr2O6", "space_group": "Imm2", "property": "Seebeck coefficient against doping and temperature", "of": {"carriers": "electrons"}, "method": {"name": "Boltzmann equation at a constant relaxation time, on r²SCAN's bands with spin–orbit coupling", "program": "The DFT code and BoltzTraP2 26.3.1", "known_error": "In our only tests with gaps over 1 eV in r²SCAN, on three oxides and TiCoSb, whose gaps reach 2.2 eV, it fell short of all 14 measured coefficients, typically by a third."}, "notes": ["BoltzTraP2 interpolated the bands from 228 k-points that symmetry leaves distinct, and misses further points near the edges by about 1 meV.", "Each mass is that of one parabolic band with as many electrons and the same conductivity or Seebeck coefficient.", "The values without an axis are for grains of all orientations side by side.", "While one sign of carrier conducts, the coefficient depends on how the relaxation time changes with energy, and not on its length. The second set of values has scattering in proportion to the density of states, which in doped crystals missed measurements by more, nearly always falling short, and sometimes had the wrong sign.", "Doping only moves the Fermi level in the static crystal's bands, which is crude at 10²¹ per cm³. Phonon drag and polarons are left out, and whether the crystal can be so doped or so heated isn't calculated.", "The remaining notes are on the crystal's structure and ground state.", "The gap in r²SCAN is typically 20 to 30% too narrow, by our tests."], "caution": "The crystal's structure or ground state is in some doubt; see the notes after the results.", "values": {"net_doping_per_cm3": [1e+18, 1e+19, 1e+20, 1e+21], "seebeck_coefficient_microvolt_per_K": {"300 K": [-543, -348, -181, -80], "600 K": [-682, -485, -296, -140], "900 K": [-754, -556, -361, -182]}, "seebeck_coefficient_with_scattering_by_density_of_states_microvolt_per_K": {"300 K": [-457, -262, -98, -40], "600 K": [-576, -380, -196, -81], "900 K": [-656, -458, -268, -120]}, "seebeck_coefficient_by_axis_microvolt_per_K": {"a": {"300 K": [-530, -335, -169, -78], "600 K": [-671, -474, -287, -139], "900 K": [-748, -550, -356, -181]}, "b": {"300 K": [-594, -400, -226, -87], "600 K": [-720, -523, -327, -148], "900 K": [-774, -576, -378, -188]}, "c": {"300 K": [-534, -339, -169, -75], "600 K": [-667, -470, -282, -134], "900 K": [-742, -544, -350, -176]}}, "conductivity_over_relaxation_time_1e18_per_ohm_m_s": {"300 K": [0.027, 0.27, 2.6, 26], "600 K": [0.026, 0.26, 2.6, 26], "900 K": [0.025, 0.25, 2.5, 25]}, "conductivity_over_relaxation_time_by_axis_1e18_per_ohm_m_s": {"a": {"300 K": [0.034, 0.34, 3.1, 28], "600 K": [0.03, 0.3, 2.9, 28], "900 K": [0.028, 0.28, 2.8, 27]}, "b": {"300 K": [0.014, 0.14, 1.6, 24], "600 K": [0.02, 0.2, 2.1, 24], "900 K": [0.022, 0.22, 2.3, 24]}, "c": {"300 K": [0.032, 0.32, 3.0, 25], "600 K": [0.028, 0.28, 2.7, 25], "900 K": [0.026, 0.26, 2.6, 24]}}, "fermi_level_above_the_conduction_band_bottom_eV": {"300 K": [-0.09, -0.03, 0.05, 0.19], "600 K": [-0.25, -0.13, -0.01, 0.17], "900 K": [-0.45, -0.27, -0.08, 0.14]}, "conductivity_mass_in_electron_masses": {"300 K": [1.1, 1.1, 1.1, 1.1], "600 K": [1.1, 1.1, 1.1, 1.1], "900 K": [1.1, 1.1, 1.1, 1.1]}, "seebeck_mass_in_electron_masses": {"300 K": [1.5, 1.5, 1.8, 2.8], "600 K": [2.2, 2.2, 2.3, 2.8], "900 K": [2.5, 2.5, 2.5, 2.7]}, "highest_power_factor_over_relaxation_time_1e10_W_per_m_K2_s": {"300 K": 16, "600 K": 50, "900 K": 83}, "doping_at_that_power_factor_per_cm3": {"300 K": 1e+21, "600 K": 1e+21, "900 K": 1e+21}, "seebeck_coefficient_at_that_power_factor_microvolt_per_K": {"300 K": -80, "600 K": -140, "900 K": -182}, "with_a_coefficient_of_at_least_100_microvolt_per_K": {"highest_power_factor_over_relaxation_time_1e10_W_per_m_K2_s": {"300 K": 14}, "doping_at_that_power_factor_per_cm3": {"300 K": 6e+20}, "seebeck_coefficient_at_that_power_factor_microvolt_per_K": {"300 K": -101}}, "gap_of_these_bands_eV": 4.25}, "structure": {"cell": {"a": 5.873, "b": 8.176, "c": 5.823}, "sites": [["Ba", "2a", 0, 0, 0], ["Ca", "2b", 0, 0.5, 0.0279], ["Zr", "4d", 0, 0.2506, 0.5037], ["O", "2a", 0, 0, 0.4438], ["O", "2b", 0, 0.5, 0.6095], ["O", "8e", 0.2332, 0.2955, 0.2328]], "relaxed_in": "r²SCAN", "starting_structure": "a calculated one from the Materials Project"}, "ground_state": {"method": "r²SCAN", "program": "dft", "energy_above_hull_meV_per_atom": 44, "magnetic_order": "none"}, "notes_on_the_results": {"notes": ["The bands have a gap of 4.25 eV, against a gap of 4.26 eV without spin–orbit coupling.", "Within 0.3 eV of their bottom, the conduction bands have minima at Γ (one valley) and at Γ (one valley, 0.15 eV higher).", "The highest power factor is sought among the dopings of 10¹⁷ to 10²¹ per cm³ that give the coefficient the carriers' own sign, and leave the Fermi level within 0.5 eV of the gap. At 300, 600 and 900 K it is still rising at one of those limits. At 300 K its coefficient is under 100 μV/K in size, so the carriers' own conduction of heat would leave a poor thermoelectric.", "The remaining notes are on the crystal's structure and ground state.", "Learned potentials relaxed some other structures of this formula and put them higher, and DFT didn't calculate them, so one may still be lower."]}, "run_times": {"this_property": ["r²SCAN+SOC single point with band energies, 3 runs (10 atoms, 4×4×4 k-mesh): from 9 s (bands at 58 k-points) to 25 s (bands at 187 k-points) on 16 vCPUs, summing to 47 s.", "BoltzTraP2, band interpolation and Boltzmann transport (10 atoms, 24 bands, 228 irreducible k-points): 13 s on 4 vCPUs (AMD EPYC).", "BoltzTraP2, band interpolation and search for valleys (10 atoms, 24 bands, 228 irreducible k-points): 6 s on 4 vCPUs (AMD EPYC).", "Together these used 14 vCPU-minutes."]}}